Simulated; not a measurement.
{"formula": "BaCu2SnS4", "space_group": "P3_121", "property": "relaxed structure and formation energy", "method": {"name": "r²SCAN", "program": "dft", "known_error": "On compounds other than oxides and halides in our tests, it missed measured formation enthalpies by 0.06 eV per atom and volumes by 1.6% on average. Its competing phases and elements may have used any of our builds. Put on one zero, their energies agreed within 0.13 meV per atom in nine of ten, but about one magnetic run in fifty ended in another state."}, "notes": ["A learned potential took the relaxation's first steps, and DFT finished it. No distortion of lower symmetry was looked for, except any that an order of spins or orbitals brings, so the crystal may be unstable against one.", "The values with spin–orbit coupling rest on a further run, with no atom moved. All the others leave it out.", "The hull is built from a list of measured and predicted phases of these elements, in the same method. Most of those were relaxed by a learned potential and then loosely by DFT, which in a few left the potential's cell as it was.", "In our tests the cohesive energies of 22 transition metals missed by 0.4 eV per atom on average, and a compound carries its elements' errors in proportion.", "A label such as S1 counts that element's sites, in the structure's order.", "The formation energy is relative to bcc Ba, fcc Cu, grey Sn and orthorhombic S₈.", "Our list of phases has no other structure of this formula, so none was compared.", "r²SCAN puts Cu's and Ag's filled d levels too high, so such a compound's gap is typically 0.6 to 1.1 eV too narrow, and can close."], "values": {"formation_energy_eV_per_atom": -0.968, "energy_above_hull_meV_per_atom": 0, "cohesive_energy_eV_per_atom": 4.08, "band_gap_eV": 0.76, "gap_is_direct": true, "least_direct_gap_eV": 0.76, "density_g_per_cm3": 4.58, "volume_Å3_per_atom": 23.15, "magnetic_order": "none", "formation_energy_with_spin_orbit_eV_per_atom": -0.966, "band_gap_with_spin_orbit_eV": 0.74, "least_direct_gap_with_spin_orbit_eV": 0.74, "dimensions_of_bonding": 3, "is_polar": false, "nearest_neighbours_Å": {"Cu–S": 2.31, "Sn–S": 2.43, "Ba–S": 3.21}, "neighbours": {"Ba": "8 S at 3.21 to 3.32 Å", "Cu": "4 S at 2.31 to 2.37 Å [CuS₄ tetrahedron, angles 97 to 129°]", "Sn": "4 S at 2.43 Å [SnS₄ tetrahedron, angles 104 to 120°]", "S1": "2 Cu at 2.32 and 2.37 Å, 1 Sn at 2.43 Å and 2 Ba at 3.24 and 3.32 Å", "S2": "2 Cu at 2.31 and 2.36 Å, 1 Sn at 2.43 Å and 2 Ba at 3.21 and 3.22 Å"}, "shortest_distances_of_other_pairs_Å": {"Ba–Cu": 3.47, "Cu–Sn": 3.72}, "lowest_mixture_of_other_formulas": [{"formula": "Cu3SnS4", "space_group": "I-42m", "share_of_atoms": 0.5, "formation_energy_eV_per_atom": -0.435, "structure_is_from": "Alexandria"}, {"formula": "Ba2SnS4", "space_group": "P2_1/c", "share_of_atoms": 0.438, "formation_energy_eV_per_atom": -1.684, "structure_is_from": "the Materials Project"}, {"formula": "Cu", "share_of_atoms": 0.062}], "energy_above_that_mixture_meV_per_atom": -14}, "measured": ["The measured band gap is 2.1 eV, at room temperature, from an excitonic fit of absorption, on a film, taken here to be of the form with space group P3_121 (Kim et al., Journal of Materials Chemistry A, 2021).", "The measured Debye temperature is 275 K, from the low-temperature heat capacity, on a polycrystal (Gunatilleke et al., Applied Physics Letters, 2020).", "A measured gap includes the effects of vibrations and of spin–orbit coupling, which usually narrow it, and an optical one is lower again by the exciton's binding. Where the gap is indirect, a value that isn't said to be direct or indirect may be the lowest direct gap.", "Measured: band gap 1.96 eV (powder).", "Measured: band gap 1.96 eV (powder, 295 K, diffuse reflectance).", "Measured: band gap 1.88 eV (UV-vis diffuse reflectance).", "Measured on Cu2BaSnS4 (trigonal, P31): density 4.582 g/cm³ (calculated from X-ray cell).", "Measured on Cu2BaSnS4 (trigonal, P31): density 4.616 g/cm³ (single crystal, calculated from X-ray cell).", "Measured on Cu2BaSnS4 (trigonal, P31): density 4.582 g/cm³ (X-ray density from lattice parameters)."], "structure": {"cell": {"a": 6.389, "c": 15.718}, "sites": [["Ba", "3a", 0.4261, 0, "1/3"], ["Cu", "6c", 0.0635, 0.4321, 0.4214], ["Sn", "3b", 0.2945, 0, "5/6"], ["S", "6c", 0.0601, 0.5582, 0.0469], ["S", "6c", 0.1124, 0.7653, 0.502]], "relaxed_in": "r²SCAN", "before_relaxation": {"source": "a calculated one from the Materials Project", "space_group": "P3_121", "cell": {"a": 6.437, "c": 15.831}, "sites": [["Ba", "3a", 0.4264, 0, "1/3"], ["Cu", "6c", 0.0641, 0.4338, 0.4215], ["Sn", "3b", 0.295, 0, "5/6"], ["S", "6c", 0.0604, 0.5596, 0.0464], ["S", "6c", 0.1133, 0.7652, 0.5025]]}}, "notes_on_the_results": {"notes": ["Through its 8 S, Ba shares faces with 2 Cu, edges with 4 Cu and 2 Sn, and corners with 8 Ba, 2 Cu and 4 Sn. Through its 4 S, Cu shares a face with 1 Ba, edges with 2 Ba, and corners with 1 Ba, 4 Cu (Cu–S–Cu 132 to 133°) and 4 Sn. Through its 4 S, Sn shares edges with 2 Ba, and corners with 4 Ba and 8 Cu.", "The relaxed crystal is itself among the listed phases, one from the Materials Project, and the Materials Project or the COD lists a sample in its space group.", "No moments survive from a start with parallel spins.", "The band gap is direct, at Γ."]}, "run_times": {"relaxation_and_ground_state": ["The learned potential PET-MAD, first guess at the structure, which DFT may not use (24 atoms): 10 s on 4 vCPUs (AMD EPYC).", "r²SCAN single point, 3 runs (24 atoms): from 24 s (36 k-points) to 47 s (72 k-points) on 4 vCPUs (Intel Xeon), summing to 1.9 min.", "r²SCAN relaxation (24 atoms, 50 k-points, 5 steps): 3.1 min on 4 vCPUs (AMD EPYC 7R43).", "r²SCAN single point with band energies, 3 runs (24 atoms, 50 k-points): from 43 s (bands at 3 k-points) to 2.9 min (bands at 51 k-points) on 4 vCPUs (Intel Xeon), summing to 4.5 min.", "r²SCAN+SOC single point with band energies (24 atoms, 36 k-points, bands at 10 k-points): 2.2 min on 4 vCPUs (Intel Xeon 6975P-C).", "Together these used 48 vCPU-minutes."]}}